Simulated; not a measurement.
{"formula": "Mn5Si3", "space_group": "P6_3/mcm", "property": "surface energy and work function", "of": {"face": "(1 0 -1 0)", "termination": "Si, with Mn at 0.40 Å beneath it as cut"}, "method": {"name": "r²SCAN on a slab", "program": "dft", "known_error": "In our r²SCAN tests on four faces of Fe and Ni, work functions were 0.25 to 1.0 eV too low, and Fe's mean surface energy matched measurement; other magnets' are untested."}, "notes": ["The slab was started in the crystal's magnetic order, and no other was tried at the face.", "The surface stress is rough: in our test on one face of a metal, it went from 0.8 to 1.9 N/m with the mesh and the thickness.", "The moments are sizes, for each element's outermost atoms, however deep those lie. Each is within a sphere whose radius is about 0.4 of its atom's shortest bond, so a change in that bond at the face changes the value by that alone.", "The cut breaks 35.8 Mn–Si (2.44 to 2.49 Å) and 23.8 Mn–Mn (2.95 Å) bonds per nm², for the two new faces together.", "The slab is bare and stoichiometric. A learned potential (PET-OMat) chose its cut and starting positions, from which r²SCAN relaxed it. A reconstruction may have been missed, and no other thickness was tried.", "The remaining notes are on the crystal's structure and ground state.", "r²SCAN can give a metal moments that are too large, or that the real one lacks, and can choose the wrong order.", "r²SCAN's large moments on Mn made several metals' volumes over 5% too large in our tests."], "values": {"surface_energy_J_per_m2": 2.07, "work_function_eV": 4.74, "tensile_surface_stress_averaged_over_directions_N_per_m": 1.4, "outer_atoms_move_out_from_slab_middle_A": {"Si": 0.05}, "moment_within_spheres_of_topmost_atoms_μB": {"Mn": 2.94}, "their_moment_within_spheres_in_the_crystal_μB": {"Mn": 2.34}}, "structure": {"cell": {"a": 6.961, "c": 4.822}, "sites": [["Mn", "4d", "1/3", "2/3", 0], ["Mn", "6g", 0.2428, 0, 0.25], ["Si", "6g", 0.5999, 0, 0.25]], "relaxed_in": "r²SCAN", "starting_structure": "a measured one from the Crystallography Open Database", "slab": {"atoms": 32, "thickness_A": 12.1, "surface_cell": {"a": 4.82, "b": 6.96, "gamma": 90.0}}}, "ground_state": {"method": "r²SCAN", "program": "dft", "energy_above_hull_meV_per_atom": 0, "magnetic_order": "ferromagnetic"}, "run_times": {"this_property": ["The learned potential PET-OMat, first guess at the structure, which DFT may not use (16 atoms): 7 s on 4 vCPUs (AMD EPYC).", "The learned potential PET-OMat, screening and relaxations of candidate slabs, 3 runs (at most 96 atoms): from 45 s (1 face) to 2.0 min (11 faces) on 16 vCPUs (Intel Xeon), summing to 3.8 min.", "r²SCAN relaxation in a fixed cell, 5 runs (spin-polarised, cell with vacuum): from 4.8 min (32 atoms, 48 k-points, 4 steps) to 40 min (48 atoms, 30 k-points, 13 steps) on 16 vCPUs (AMD EPYC), summing to 98 min.", "r²SCAN single point, 8 runs (spin-polarised): from 43 s (16 atoms, 896 k-points) to 27 min (48 atoms, 56 k-points, cell with vacuum) on 16 vCPUs (AMD EPYC), summing to 55 min.", "Together these used 42 vCPU-hours.", "These runs were for 5 cuts of its faces together."]}}